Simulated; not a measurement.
{"formula": "MnScO3", "space_group": "P2_1/c", "property": "band gap", "method": {"name": "HSE06, without phonons or spin–orbit coupling", "program": "dft", "known_error": "In our tests on 44 magnetic insulators of 3d metals, HSE06 missed the measured gap, mostly an edge of absorption, by 0.7 eV on average, and was usually too wide."}, "notes": ["The least direct gap is taken within one spin.", "Coordinates of k are in the reciprocal axes of the conventional cell.", "The remaining notes are on the crystal's structure and ground state.", "A real form can lie above another if it is made at high pressure or temperature. DFT can also misrank two forms, as r²SCAN puts rutile above anatase, and hcp Co above bcc.", "r²SCAN+U can choose the wrong magnetic order, or give one to a crystal that really has none."], "caution": "The crystal's structure or ground state is in some doubt; see the notes after the results.", "structure": {"cell": {"a": 5.058, "b": 5.372, "c": 8.958, "beta": 120.02}, "sites": [["Mn", "2a", 0, 0, 0], ["Mn", "2d", 0.5, 0, 0.5], ["Sc", "4e", 0.205, 0.0726, 0.73], ["O", "4e", 0.1299, 0.1879, 0.4485], ["O", "4e", 0.197, 0.6804, 0.4016], ["O", "4e", 0.4239, 0.0758, 0.2732]], "relaxed_in": "r²SCAN+U (U = 1.7 eV on Mn)", "starting_structure": "a calculated one from the Materials Project"}, "values": {"band_gap_eV": 2.45, "gap_type": "indirect", "valence_top_at": "zone-boundary point k = (0.5, 0, 0)", "conduction_bottom_at": "zone-boundary point k = (0.5, 0.5, 0)", "least_direct_gap_eV": 2.5, "least_direct_gap_at": "zone-boundary point k = (0.5, 0.5, −0.5)", "sizes_of_the_largest_moments_within_atomic_spheres_μB": {"Mn": 3.33}}, "measured": ["Measured on ScMnO3 (hexagonal YMnO3 type, P63cm): ordered moment 4 μB (for Mn, approximate, neutron diffraction).", "Measured on ScMnO3 (hexagonal, P63cm): ordered moment 4 μB (for Mn, 4.2 K, approximate)."], "ground_state": {"method": "r²SCAN+U", "program": "dft", "energy_above_hull_meV_per_atom": 51, "band_gap_eV": 1.02, "magnetic_order": "ferromagnetic", "kind_of_order_is_decided_in_this_method": false}, "notes_on_the_results": {"notes": ["Both edges belong to the majority spin.", "The remaining notes are on the crystal's structure and ground state.", "The crystal lies 51 meV per atom above another structure of this formula, one from the Materials Project in space group P6_3cm.", "The magnetic order is undecided, since the lowest states are too close to rank with confidence.", "The gap depends on the order: in r²SCAN+U and on the same k-points, another state, with opposed spins and no net moment, has a gap that is 0.35 eV wider."]}, "run_times": {"this_property": ["HSE06 single point with band energies (20 atoms, 36 k-points, bands at 6 k-points, spin-polarised): 64 s on 16 vCPUs (AMD EPYC)."]}}